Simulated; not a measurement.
{"material": "ZrH on GaSb(001)", "family": "metallic compounds on III–V and II–VI semiconductors", "design": {"semiconductor": "GaSb", "face": "(001)", "contact": "ZrH"}, "name": "ZrH on GaSb(001)", "semiconductor": "GaSb", "semiconductor_face": "(001)", "contact": "ZrH", "contact_structure": "relaxed from COD 1540981", "contact_space_group": "P4_2/mmc", "spin": "none, so any magnetic order is left out", "terminating_element": null, "segregated_element": null, "method": "Periodic cells of alternating semiconductor and contact, each with two interfaces and its own orientation of the contact, which takes the strain. The learned potential PET-MAD chose each cell's endings and arrangement. Our DFT code then relaxed all but the semiconductor's middle in r²SCAN (PAW, 480 eV). A barrier joins r²SCAN's Fermi level to the bulk's HSE06 band edges through the electrostatic potential in that middle, with spin–orbit coupling in the valence edge. It and the interface energy are means of the cell's two interfaces. The interface energy is against the bulk semiconductor and the strained contact, whose strain energy is the learned potential's, at the chemical potentials given, which are in the middle of any range that is left free, and against the pure element for any added atoms. That with no reservoir has each cell at the potentials that favour it least, of those that the two crystals allow. A relaxation has settled once its forces are under 0.12 eV/Å and the next step promises under 0.03 eV, or once they are under 0.35 eV/Å and two steps have gained under 0.03 eV.", "check_against_measurements": {"summary": "This method failed its comparison with measurements on such contacts. Against 47 published barriers of cleanly laid contacts on III–V crystals, nearly all pure metals and two on an antimony-covered face, it was 0.30 eV off (root mean square), and 0.19 eV too low on average. The difference between two contacts on one crystal was 0.22 eV off, which is worse than the 0.17 eV of predicting none, though the difference between two semiconductors under one metal did beat that. These compounds, the ordered alloys and interface energies are unchecked. So these values are this method's, and aren't known to be a real contact's.", "properties": {}}, "notes": ["every interface is clean and at 0 K; the search lets the outer 3 to 4 Å of each crystal mix, which for a reactive metal can take up most or all of the contact, as that may be only 11 Å thick", "the search is short and can miss the lowest arrangement, and the barriers have no image lowering or band bending", "the k-mesh is shifted to leave out the zone's centre, so states at a band's very edge aren't sampled; a negative barrier means that the Fermi level lies in the band, and its size is rough", "VASP supplied the band edges' small steps from the k-mesh to the true extrema, and the spin–orbit shift"], "caution": "Some of these results are doubtful; see the notes after them.", "electron_barrier_eV": 0.44, "hole_barrier_eV": 0.1, "hse06_band_gap_eV": 0.54, "interface_energy_J_per_m2": -0.02, "interface_energy_with_no_reservoir_J_per_m2": 0.3, "values_are": "means over the cells", "cells_without_a_result": 0, "barrier_standard_error_eV": 0.1, "barrier_standard_error_is": "from these cells' scatter", "chemical_potentials_against_the_elements_eV": {"Ga": -0.23, "Sb": -0.23, "Zr": -0.49, "H": -0.49}, "cells": [{"contact_face": "(001)", "contact_strains_percent": [-0.5, -0.5], "area_angstrom2": 94.0, "formula": "H50Ga41Sb46Zr47", "electron_barrier_eV": 0.55, "hole_barrier_eV": -0.02, "interface_energy_J_per_m2": 0.01, "rough_electron_barriers_at_the_semiconductors_upper_and_lower_faces_from_the_field_in_its_middle_eV": [0.61, 0.49], "k_mesh": [4, 4, 1], "largest_force_eV_per_angstrom": 0.016, "relaxation_settled": true, "thickest_mixed_layer_angstrom": 0.6, "contact_atoms": 97, "contact_atoms_over_3.6_angstrom_from_the_semiconductors": 63, "structure_from_the_learned_potential": {"lattice_angstrom": [[4.336, 8.672, 0.0], [-8.672, 4.336, 0.0], [2.658, -3.52, 38.804]], "species": ["H", "H", "H", "H", "H", "H", "H", "H", "H", "H", "H", "H", "H", "H", "H", "H", "H", "Zr", "Zr", "Zr", "Zr", "Zr", "Zr", "Zr", "Zr", "Zr", "H", "Sb", "Sb", "Ga", "Ga", "Sb", "Sb", "Ga", "Sb", "Zr", "Ga", "Ga", "Ga", "Sb", "Sb", "Sb", "Sb", "Sb", "Ga", "Ga", "Ga", "Ga", "Ga", "Sb", "Sb", "Sb", "Sb", "Sb", "Ga", "Ga", "Ga", "Ga", "Ga", "Sb", "Sb", "Sb", "Sb", "Sb", "Ga", "Ga", "Ga", "Ga", "Ga", "Sb", "Sb", "Sb", "Sb", "Sb", "Ga", "Ga", "Ga", "Ga", "Ga", "Sb", "Sb", "Sb", "Sb", "Sb", "Ga", "Ga", "Ga", "Ga", "Ga", "Sb", "Sb", "Sb", "Sb", "Sb", "Ga", "Ga", "Ga", "Ga", "Ga", "Sb", "Sb", "Sb", "Sb", "Sb", "Ga", "Ga", "Ga", "Zr", "Sb", "Ga", "Sb", "Sb", "Sb", "Sb", "Sb", "Ga", "Zr", "Zr", "Zr", "Zr", "Zr", "Zr", "Zr", "Zr", "Zr", "H", "H", "H", "H", "H", "H", "H", "H", "H", "H", "H", "H", "H", "H", "Zr", "Zr", "Zr", "Zr", "Zr", "Zr", "Zr", "Zr", "Zr", "H", "H", "H", "H", "H", "H", "H", "H", "H", "Zr", "Zr", "Zr", "Zr", "Zr", "Zr", "Zr", "Zr", "Zr", "H", "H", "H", "H", "H", "H", "H", "H", "H", "Zr", "Zr", "Zr", "Zr", "Zr", "Zr", "Zr", "Zr", "Zr"], "cartesian_positions_angstrom": [[-0.838, 8.334, -18.88], [-5.178, 6.925, -18.874], [-4.476, 12.013, -16.326], [-3.048, 7.635, -16.35], [-2.333, 5.388, -16.323], [-1.524, 10.47, -16.338], [-0.869, 8.311, -16.342], [-5.954, 9.146, -16.297], [-5.188, 6.899, -16.298], [-3.694, 2.567, -16.292], [0.617, 4.074, -16.271], [-0.092, 6.158, -16.285], [-7.286, 6.192, -16.255], [2.05, 6.924, -16.252], [-4.468, 4.73, -16.248], [-0.82, 1.141, -16.234], [-1.544, 3.296, -16.232], [-3.012, 11.264, -15.157], [-4.49, 8.426, -15.081], [0.001, 9.7, -15.075], [-1.618, 6.83, -15.065], [2.804, 8.341, -14.943], [-0.014, 2.617, -14.92], [-5.881, 5.466, -14.904], [-3.029, 4.008, -14.908], [1.323, 5.497, -14.897], [-2.514, 9.148, -14.806], [-5.297, 3.046, -13.167], [-2.118, 1.816, -13.068], [-0.875, 4.718, -13.057], [-7.878, 4.879, -13.0], [-4.895, 10.537, -12.997], [-3.757, 6.425, -13.005], [-6.766, 7.702, -12.975], [0.287, 7.553, -12.945], [-2.287, 9.031, -12.748], [2.006, 6.637, -11.034], [-3.011, 2.273, -10.606], [-1.166, 10.933, -10.573], [-1.994, 4.692, -10.249], [-6.668, 4.626, -10.185], [-6.555, 8.474, -10.198], [-2.076, 8.466, -9.913], [2.22, 8.732, -9.536], [-4.32, 4.53, -8.687], [-0.018, 4.244, -8.561], [-4.353, 8.647, -8.565], [-8.479, 4.314, -8.302], [-0.034, 8.596, -8.198], [-0.011, 10.95, -6.956], [-4.346, 6.55, -6.916], [-4.331, 10.769, -6.909], [0.011, 2.182, -6.873], [0.005, 6.362, -6.859], [2.168, 6.504, -5.366], [-2.168, 2.168, -5.366], [-2.168, 6.504, -5.366], [-2.168, 10.84, -5.366], [-6.504, 6.504, -5.366], [2.168, 8.672, -3.833], [-2.168, 4.336, -3.833], [-2.168, 8.672, -3.833], [-6.504, 4.336, -3.833], [-6.504, 8.672, -3.833], [-4.336, 8.672, -2.3], [0.0, 0.0, -2.3], [0.0, 4.336, -2.3], [0.0, 8.672, -2.3], [-4.336, 4.336, -2.3], [-4.336, 10.84, -0.766], [0.0, 2.168, -0.766], [0.0, 6.504, -0.766], [0.0, 10.84, -0.766], [-4.336, 6.504, -0.766], [-2.168, 6.504, 0.766], [-2.168, 10.84, 0.766], [-6.504, 6.504, 0.766], [2.168, 6.504, 0.766], [-2.168, 2.168, 0.766], [-2.168, 8.672, 2.3], [-6.504, 4.336, 2.3], [-6.504, 8.672, 2.3], [2.168, 8.672, 2.3], [-2.168, 4.336, 2.3], [0.0, 4.336, 3.833], [0.0, 8.672, 3.833], [-4.336, 4.336, 3.833], [-4.336, 8.672, 3.833], [0.0, 0.0, 3.833], [0.0, 6.504, 5.366], [0.0, 10.84, 5.366], [-4.336, 6.504, 5.366], [-4.336, 10.84, 5.366], [0.0, 2.168, 5.366], [-6.474, 6.444, 6.967], [2.194, 6.381, 6.947], [-2.174, 2.342, 6.859], [-2.182, 6.533, 6.858], [-2.16, 10.878, 6.963], [-2.669, 8.662, 8.326], [2.086, 8.711, 8.252], [-2.508, 4.429, 8.444], [-6.213, 4.384, 8.602], [-6.293, 8.551, 8.673], [-0.146, 4.205, 9.492], [-0.432, 8.198, 9.555], [-8.611, 4.477, 9.659], [1.81, 8.445, 11.171], [-0.93, 2.338, 11.459], [-5.542, 8.319, 11.537], [-2.66, 7.067, 11.534], [-4.201, 11.237, 11.543], [-3.934, 4.181, 11.562], [0.453, 5.79, 11.624], [-0.778, 9.932, 11.628], [-6.802, 5.534, 11.794], [1.09, 3.375, 13.492], [-3.239, 9.212, 13.484], [-6.133, 3.345, 13.509], [-1.77, 4.849, 13.522], [-4.74, 6.326, 13.568], [2.541, 6.246, 13.634], [-0.279, 0.413, 13.643], [-3.116, 1.974, 13.662], [-0.374, 7.791, 13.677], [-3.225, 5.575, 14.829], [-0.347, 4.115, 14.835], [-3.975, 7.753, 14.852], [-5.395, 4.829, 14.852], [-6.177, 7.025, 14.872], [-4.662, 2.671, 14.846], [0.407, 1.963, 14.871], [-4.649, 9.876, 14.871], [1.784, 4.774, 14.891], [-1.1, 6.274, 14.885], [-1.853, 8.525, 14.874], [-7.51, 4.042, 14.891], [1.1, 7.023, 14.9], [-1.726, 1.181, 14.904], [-6.838, 5.539, 16.202], [-3.922, 4.116, 16.169], [-1.071, 2.68, 16.17], [-3.934, 11.311, 16.178], [-1.057, 9.916, 16.174], [1.84, 8.448, 16.18], [-5.405, 8.447, 16.206], [-2.528, 7.032, 16.198], [0.362, 5.559, 16.202], [-7.555, 4.091, 17.436], [-4.659, 2.678, 17.425], [-1.771, 1.219, 17.426], [-4.67, 9.88, 17.443], [-1.781, 8.465, 17.432], [1.109, 6.998, 17.434], [-6.131, 6.995, 17.436], [-3.238, 5.584, 17.425], [-0.355, 4.121, 17.43], [-0.328, 0.478, 18.686], [-6.105, 3.396, 18.694], [-3.23, 1.924, 18.666], [2.574, 6.296, 18.68], [-3.218, 9.184, 18.699], [-0.337, 7.747, 18.681], [1.074, 3.34, 18.666], [-4.687, 6.287, 18.691], [-1.79, 4.878, 18.66], [-7.562, 4.094, 19.952], [-4.656, 2.683, 19.954], [-1.782, 1.192, 19.94], [-4.653, 9.9, 19.972], [-1.757, 8.478, 19.948], [1.106, 7.026, 19.937], [-6.136, 6.984, 19.95], [-3.24, 5.576, 19.949], [-0.377, 4.077, 19.934], [-6.854, 5.54, 21.185], [-3.964, 4.143, 21.218], [-1.093, 2.631, 21.191], [-3.924, 11.322, 21.22], [-1.023, 9.909, 21.212], [1.818, 8.449, 21.202], [-5.366, 8.435, 21.209], [-2.504, 7.03, 21.182], [0.334, 5.566, 21.148]]}, "structure_relaxed_in_r2scan": {"lattice_angstrom": [[4.336, 8.672, 0.0], [-8.672, 4.336, 0.0], [2.684, -3.518, 38.808]], "species": ["H", "H", "H", "H", "H", "H", "H", "H", "H", "H", "H", "H", "H", "H", "H", "H", "H", "Zr", "Zr", "Zr", "Zr", "Zr", "Zr", "Zr", "Zr", "Zr", "H", "Sb", "Sb", "Ga", "Ga", "Sb", "Sb", "Ga", "Sb", "Zr", "Ga", "Ga", "Ga", "Sb", "Sb", "Sb", "Sb", "Sb", "Ga", "Ga", "Ga", "Ga", "Ga", "Sb", "Sb", "Sb", "Sb", "Sb", "Ga", "Ga", "Ga", "Ga", "Ga", "Sb", "Sb", "Sb", "Sb", "Sb", "Ga", "Ga", "Ga", "Ga", "Ga", "Sb", "Sb", "Sb", "Sb", "Sb", "Ga", "Ga", "Ga", "Ga", "Ga", "Sb", "Sb", "Sb", "Sb", "Sb", "Ga", "Ga", "Ga", "Ga", "Ga", "Sb", "Sb", "Sb", "Sb", "Sb", "Ga", "Ga", "Ga", "Ga", "Ga", "Sb", "Sb", "Sb", "Sb", "Sb", "Ga", "Ga", "Ga", "Zr", "Sb", "Ga", "Sb", "Sb", "Sb", "Sb", "Sb", "Ga", "Zr", "Zr", "Zr", "Zr", "Zr", "Zr", "Zr", "Zr", "Zr", "H", "H", "H", "H", "H", "H", "H", "H", "H", "H", "H", "H", "H", "H", "Zr", "Zr", "Zr", "Zr", "Zr", "Zr", "Zr", "Zr", "Zr", "H", "H", "H", "H", "H", "H", "H", "H", "H", "Zr", "Zr", "Zr", "Zr", "Zr", "Zr", "Zr", "Zr", "Zr", "H", "H", "H", "H", "H", "H", "H", "H", "H", "Zr", "Zr", "Zr", "Zr", "Zr", "Zr", "Zr", "Zr", "Zr"], "cartesian_positions_angstrom": [[-0.843, 8.328, -18.828], [-5.2, 6.919, -18.854], [-4.464, 12.006, -16.332], [-3.076, 7.614, -16.312], [-2.346, 5.398, -16.304], [-1.523, 10.489, -16.326], [-0.863, 8.278, -16.306], [-5.965, 9.138, -16.307], [-5.2, 6.914, -16.255], [-3.721, 2.537, -16.279], [0.619, 4.088, -16.234], [-0.105, 6.149, -16.284], [-7.299, 6.192, -16.263], [2.066, 6.929, -16.252], [-4.507, 4.727, -16.27], [-0.816, 1.122, -16.208], [-1.567, 3.281, -16.244], [-3.018, 11.262, -15.14], [-4.537, 8.448, -15.046], [0.023, 9.645, -15.058], [-1.621, 6.798, -15.015], [2.828, 8.305, -14.923], [-0.011, 2.64, -14.917], [-5.887, 5.488, -14.906], [-3.072, 4.016, -14.93], [1.339, 5.537, -14.869], [-2.514, 9.156, -14.858], [-5.306, 3.063, -13.185], [-2.114, 1.832, -13.085], [-0.898, 4.708, -13.036], [-7.88, 4.855, -13.002], [-4.835, 10.555, -12.925], [-3.767, 6.444, -12.95], [-6.702, 7.684, -12.998], [0.241, 7.535, -12.88], [-2.249, 9.064, -12.798], [2.003, 6.607, -11.018], [-2.975, 2.263, -10.59], [-1.131, 10.985, -10.575], [-1.972, 4.681, -10.246], [-6.702, 4.631, -10.198], [-6.566, 8.433, -10.214], [-2.102, 8.532, -9.96], [2.22, 8.714, -9.526], [-4.315, 4.545, -8.693], [-0.004, 4.253, -8.533], [-4.379, 8.665, -8.575], [-8.485, 4.308, -8.279], [-0.063, 8.617, -8.208], [-0.009, 10.972, -6.952], [-4.346, 6.559, -6.927], [-4.33, 10.764, -6.9], [0.008, 2.183, -6.867], [0.004, 6.375, -6.862], [2.168, 6.504, -5.366], [-2.168, 2.168, -5.366], [-2.168, 6.504, -5.366], [-2.168, 10.84, -5.366], [-6.504, 6.504, -5.366], [2.168, 8.672, -3.833], [-2.168, 4.336, -3.833], [-2.168, 8.672, -3.833], [-6.504, 4.336, -3.833], [-6.504, 8.672, -3.833], [-4.336, 8.672, -2.3], [0.0, 0.0, -2.3], [0.0, 4.336, -2.3], [0.0, 8.672, -2.3], [-4.336, 4.336, -2.3], [-4.336, 10.84, -0.766], [0.0, 2.168, -0.766], [0.0, 6.504, -0.766], [0.0, 10.84, -0.766], [-4.336, 6.504, -0.766], [-2.168, 6.504, 0.766], [-2.168, 10.84, 0.766], [-6.504, 6.504, 0.766], [2.168, 6.504, 0.766], [-2.168, 2.168, 0.766], [-2.168, 8.672, 2.3], [-6.504, 4.336, 2.3], [-6.504, 8.672, 2.3], [2.168, 8.672, 2.3], [-2.168, 4.336, 2.3], [0.0, 4.336, 3.833], [0.0, 8.672, 3.833], [-4.336, 4.336, 3.833], [-4.336, 8.672, 3.833], [0.0, 0.0, 3.833], [0.0, 6.504, 5.366], [0.0, 10.84, 5.366], [-4.336, 6.504, 5.366], [-4.336, 10.84, 5.366], [0.0, 2.168, 5.366], [-6.484, 6.462, 6.963], [2.178, 6.327, 6.942], [-2.165, 2.371, 6.843], [-2.175, 6.548, 6.844], [-2.165, 10.88, 6.961], [-2.601, 8.661, 8.357], [1.998, 8.702, 8.162], [-2.525, 4.448, 8.429], [-6.348, 4.406, 8.643], [-6.284, 8.544, 8.714], [-0.157, 4.214, 9.474], [-0.314, 8.26, 9.518], [-8.785, 4.441, 9.577], [1.848, 8.45, 11.274], [-0.883, 2.308, 11.46], [-5.548, 8.337, 11.599], [-2.684, 7.082, 11.552], [-4.205, 11.249, 11.559], [-3.984, 4.227, 11.618], [0.463, 5.816, 11.61], [-0.725, 9.929, 11.651], [-6.774, 5.508, 11.874], [1.05, 3.371, 13.53], [-3.233, 9.245, 13.516], [-6.131, 3.287, 13.582], [-1.731, 4.864, 13.532], [-4.718, 6.357, 13.634], [2.545, 6.225, 13.648], [-0.257, 0.371, 13.673], [-3.043, 2.025, 13.66], [-0.392, 7.8, 13.699], [-3.192, 5.568, 14.877], [-0.361, 4.11, 14.896], [-3.944, 7.789, 14.864], [-5.369, 4.803, 14.865], [-6.177, 7.02, 14.918], [-4.601, 2.669, 14.882], [0.401, 1.928, 14.886], [-4.662, 9.866, 14.91], [1.781, 4.781, 14.885], [-1.079, 6.285, 14.877], [-1.845, 8.535, 14.91], [-7.49, 4.043, 14.941], [1.087, 6.994, 14.912], [-1.701, 1.181, 14.926], [-6.829, 5.524, 16.208], [-3.883, 4.113, 16.189], [-1.063, 2.658, 16.202], [-3.93, 11.293, 16.182], [-1.024, 9.928, 16.191], [1.848, 8.428, 16.159], [-5.412, 8.446, 16.216], [-2.507, 7.05, 16.205], [0.363, 5.56, 16.217], [-7.55, 4.078, 17.446], [-4.64, 2.69, 17.449], [-1.767, 1.192, 17.437], [-4.665, 9.875, 17.456], [-1.764, 8.479, 17.444], [1.124, 7.0, 17.442], [-6.127, 6.986, 17.455], [-3.214, 5.587, 17.441], [-0.338, 4.106, 17.452], [-0.326, 0.459, 18.705], [-6.102, 3.386, 18.721], [-3.221, 1.908, 18.696], [2.578, 6.291, 18.7], [-3.211, 9.17, 18.713], [-0.323, 7.734, 18.697], [1.085, 3.323, 18.696], [-4.663, 6.3, 18.705], [-1.764, 4.891, 18.689], [-7.56, 4.084, 19.968], [-4.642, 2.678, 19.961], [-1.777, 1.196, 19.952], [-4.656, 9.886, 19.968], [-1.748, 8.473, 19.963], [1.112, 6.993, 19.955], [-6.123, 6.977, 19.969], [-3.22, 5.582, 19.967], [-0.354, 4.091, 19.958], [-6.847, 5.528, 21.223], [-3.97, 4.15, 21.233], [-1.09, 2.633, 21.219], [-3.905, 11.288, 21.261], [-1.0, 9.902, 21.236], [1.822, 8.437, 21.215], [-5.346, 8.43, 21.245], [-2.467, 7.026, 21.218], [0.348, 5.562, 21.209]]}}, {"contact_face": "(001)", "contact_strains_percent": [5.5, 5.5], "area_angstrom2": 94.0, "formula": "H55Ga40Sb47Zr49", "electron_barrier_eV": 0.53, "hole_barrier_eV": 0.01, "interface_energy_J_per_m2": -0.17, "k_mesh": [4, 4, 1], "largest_force_eV_per_angstrom": 0.072, "relaxation_settled": true, "thickest_mixed_layer_angstrom": 0.6, "contact_atoms": 104, "contact_atoms_over_3.6_angstrom_from_the_semiconductors": 56, "structure_from_the_learned_potential": {"lattice_angstrom": [[4.336, 8.672, 0.0], [-8.672, 4.336, 0.0], [-2.702, 4.206, 40.538]], "species": ["H", "H", "H", "H", "H", "H", "H", "H", "H", "H", "H", "H", "H", "H", "H", "Zr", "Zr", "Zr", "Zr", "Zr", "H", "Zr", "Zr", "Zr", "Sb", "Sb", "Sb", "Sb", "Sb", "Sb", "Sb", "Ga", "Ga", "Ga", "Ga", "Ga", "Sb", "Sb", "Sb", "Sb", "Sb", "Ga", "Ga", "Ga", "Ga", "Ga", "Sb", "Sb", "Sb", "Sb", "Sb", "Ga", "Ga", "Ga", "Ga", "Ga", "Sb", "Sb", "Sb", "Sb", "Sb", "Ga", "Ga", "Ga", "Ga", "Ga", "Sb", "Sb", "Sb", "Sb", "Sb", "Ga", "Ga", "Ga", "Ga", "Ga", "Sb", "Sb", "Sb", "Sb", "Sb", "Ga", "Ga", "Ga", "Ga", "Ga", "Sb", "Sb", "Sb", "Sb", "Sb", "Ga", "Ga", "Ga", "Ga", "Ga", "Sb", "Sb", "Sb", "Sb", "Sb", "Ga", "Ga", "Ga", "Zr", "Sb", "Ga", "Sb", "Sb", "Sb", "Sb", "Ga", "Zr", "Zr", "Zr", "Zr", "Zr", "Zr", "Zr", "Zr", "H", "H", "H", "H", "H", "H", "H", "H", "H", "H", "H", "H", "H", "H", "H", "Zr", "Zr", "Zr", "Zr", "Zr", "Zr", "Zr", "Zr", "H", "H", "H", "H", "H", "H", "H", "H", "Zr", "Zr", "Zr", "Zr", "Zr", "Zr", "Zr", "Zr", "H", "H", "H", "H", "H", "H", "H", "H", "Zr", "Zr", "Zr", "Zr", "Zr", "Zr", "Zr", "Zr", "H", "H", "H", "H", "H", "H", "H", "H", "Zr", "Zr", "Zr", "Zr", "Zr", "Zr", "Zr", "Zr"], "cartesian_positions_angstrom": [[-4.151, 11.738, -16.939], [-7.521, 5.25, -16.887], [2.211, 8.452, -16.887], [-1.142, 1.923, -16.887], [-0.004, 4.156, -16.822], [-0.118, 9.517, -16.814], [1.145, 6.308, -16.759], [-5.367, 4.182, -16.742], [-5.324, 9.513, -16.707], [-1.065, 7.362, -16.681], [-3.32, 3.128, -16.703], [-6.406, 7.445, -16.69], [-2.123, 10.623, -16.684], [-3.204, 8.462, -16.634], [-4.324, 6.346, -16.587], [0.503, 2.496, -15.728], [1.518, 10.027, -15.714], [2.961, 6.927, -15.691], [-0.562, 5.674, -15.54], [-7.006, 3.704, -15.587], [-0.3, 0.178, -15.508], [-1.569, 8.964, -15.38], [-3.855, 4.688, -15.336], [-4.778, 8.011, -15.268], [0.885, 7.876, -13.894], [-1.618, 3.224, -13.878], [1.616, 4.831, -13.817], [-2.599, 6.775, -13.68], [-6.283, 5.89, -13.732], [-3.713, 10.403, -13.681], [-4.912, 2.481, -13.657], [-2.201, 10.814, -11.468], [1.039, 6.498, -11.381], [-1.173, 2.278, -11.348], [-1.482, 6.483, -11.267], [-7.321, 6.458, -11.283], [2.175, 8.696, -10.147], [2.127, 4.356, -10.019], [-6.568, 4.306, -9.947], [-2.113, 8.677, -9.937], [-2.119, 4.318, -9.918], [-4.363, 8.673, -8.483], [0.092, 8.768, -8.463], [4.245, 8.587, -8.455], [-4.349, 4.329, -8.456], [0.038, 4.343, -8.37], [0.008, 10.871, -6.88], [-4.34, 6.508, -6.927], [-4.351, 10.805, -6.89], [-0.006, 2.126, -6.906], [0.018, 6.559, -6.907], [2.168, 6.504, -5.366], [-2.168, 2.168, -5.366], [-2.168, 6.504, -5.366], [-2.168, 10.84, -5.366], [-6.504, 6.504, -5.366], [2.168, 8.672, -3.833], [-2.168, 4.336, -3.833], [-2.168, 8.672, -3.833], [-6.504, 4.336, -3.833], [-6.504, 8.672, -3.833], [-4.336, 8.672, -2.3], [0.0, 0.0, -2.3], [0.0, 4.336, -2.3], [0.0, 8.672, -2.3], [-4.336, 4.336, -2.3], [-4.336, 10.84, -0.766], [0.0, 2.168, -0.766], [0.0, 6.504, -0.766], [0.0, 10.84, -0.766], [-4.336, 6.504, -0.766], [-2.168, 6.504, 0.766], [-2.168, 10.84, 0.766], [-6.504, 6.504, 0.766], [2.168, 6.504, 0.766], [-2.168, 2.168, 0.766], [-2.168, 8.672, 2.3], [-6.504, 4.336, 2.3], [-6.504, 8.672, 2.3], [2.168, 8.672, 2.3], [-2.168, 4.336, 2.3], [0.0, 4.336, 3.833], [0.0, 8.672, 3.833], [-4.336, 4.336, 3.833], [-4.336, 8.672, 3.833], [0.0, 0.0, 3.833], [0.0, 6.504, 5.366], [0.0, 10.84, 5.366], [-4.336, 6.504, 5.366], [-4.336, 10.84, 5.366], [0.0, 2.168, 5.366], [-6.531, 6.472, 6.97], [2.194, 6.546, 7.008], [-2.159, 2.214, 6.944], [-2.157, 6.396, 6.818], [-2.19, 10.835, 6.841], [-2.089, 8.601, 8.235], [-6.826, 4.247, 8.424], [-1.955, 4.381, 8.473], [2.127, 4.356, 8.559], [2.414, 8.731, 8.588], [-4.394, 4.257, 9.411], [-0.004, 8.661, 9.828], [-4.203, 8.244, 9.834], [0.049, 0.257, 10.876], [-3.476, 10.437, 11.234], [2.046, 4.794, 11.303], [-0.772, 3.17, 11.331], [-4.256, 2.3, 11.292], [-5.662, 5.65, 11.393], [-2.12, 6.645, 11.393], [1.515, 7.661, 11.519], [-4.332, 7.93, 12.798], [-1.031, 8.851, 12.889], [-3.225, 4.489, 12.911], [0.04, 5.582, 13.083], [-2.094, 1.247, 13.192], [-6.421, 3.405, 13.2], [1.214, 2.414, 13.316], [3.235, 6.725, 13.31], [-2.692, 8.371, 14.163], [-3.779, 6.183, 14.149], [0.494, 9.401, 14.24], [-1.64, 5.028, 14.228], [-2.686, 2.951, 14.274], [-1.553, 10.401, 14.272], [-4.758, 4.013, 14.281], [-5.767, 7.332, 14.302], [-4.803, 9.372, 14.32], [-0.49, 1.848, 14.41], [-3.722, 11.568, 14.407], [-6.95, 5.055, 14.417], [0.557, 4.044, 14.4], [1.568, 6.125, 14.374], [2.738, 8.357, 14.48], [-2.142, 6.72, 15.407], [-1.086, 3.498, 15.587], [2.231, 4.535, 15.582], [-5.298, 5.65, 15.552], [-4.3, 2.368, 15.549], [1.011, 7.789, 15.522], [0.079, 0.21, 15.61], [-3.167, 9.892, 15.564], [-1.627, 5.152, 16.664], [-0.512, 1.852, 16.704], [-5.895, 7.24, 16.704], [-4.827, 3.995, 16.69], [0.55, 9.417, 16.689], [1.629, 6.176, 16.675], [-3.731, 11.539, 16.691], [-2.641, 8.265, 16.671], [0.006, 5.649, 17.847], [1.127, 2.38, 17.866], [-4.276, 7.786, 17.864], [-3.216, 4.564, 17.871], [-2.146, 1.29, 17.854], [3.277, 6.698, 17.832], [-6.461, 3.442, 17.868], [-1.056, 8.851, 17.865], [-1.594, 5.112, 19.051], [-0.513, 1.829, 19.022], [-5.915, 7.27, 19.032], [-4.842, 4.004, 19.044], [0.57, 9.413, 19.035], [1.651, 6.18, 19.01], [-3.772, 11.564, 19.018], [-2.674, 8.338, 19.059], [-2.122, 6.729, 20.243], [-1.027, 3.47, 20.196], [2.208, 4.568, 20.193], [-5.402, 5.634, 20.209], [-4.289, 2.37, 20.209], [1.136, 7.796, 20.204], [0.02, 0.186, 20.186], [-3.233, 9.957, 20.228], [-1.514, 5.106, 21.382], [-0.503, 1.82, 21.362], [-5.982, 7.27, 21.371], [-4.882, 3.988, 21.367], [0.62, 9.417, 21.39], [1.708, 6.187, 21.388], [-3.825, 11.568, 21.393], [-2.686, 8.353, 21.431], [0.108, 5.684, 22.534], [1.08, 2.397, 22.524], [-4.393, 7.853, 22.533], [-3.202, 4.54, 22.417], [-2.078, 1.24, 22.535], [3.27, 6.678, 22.614], [-6.522, 3.42, 22.495], [-1.01, 8.892, 22.528]]}, "structure_relaxed_in_r2scan": {"lattice_angstrom": [[4.336, 8.672, 0.0], [-8.672, 4.336, 0.0], [-2.671, 4.295, 40.28]], "species": ["H", "H", "H", "H", "H", "H", "H", "H", "H", "H", "H", "H", "H", "H", "H", "Zr", "Zr", "Zr", "Zr", "Zr", "H", "Zr", "Zr", "Zr", "Sb", "Sb", "Sb", "Sb", "Sb", "Sb", "Sb", "Ga", "Ga", "Ga", "Ga", "Ga", "Sb", "Sb", "Sb", "Sb", "Sb", "Ga", "Ga", "Ga", "Ga", "Ga", "Sb", "Sb", "Sb", "Sb", "Sb", "Ga", "Ga", "Ga", "Ga", "Ga", "Sb", "Sb", "Sb", "Sb", "Sb", "Ga", "Ga", "Ga", "Ga", "Ga", "Sb", "Sb", "Sb", "Sb", "Sb", "Ga", "Ga", "Ga", "Ga", "Ga", "Sb", "Sb", "Sb", "Sb", "Sb", "Ga", "Ga", "Ga", "Ga", "Ga", "Sb", "Sb", "Sb", "Sb", "Sb", "Ga", "Ga", "Ga", "Ga", "Ga", "Sb", "Sb", "Sb", "Sb", "Sb", "Ga", "Ga", "Ga", "Zr", "Sb", "Ga", "Sb", "Sb", "Sb", "Sb", "Ga", "Zr", "Zr", "Zr", "Zr", "Zr", "Zr", "Zr", "Zr", "H", "H", "H", "H", "H", "H", "H", "H", "H", "H", "H", "H", "H", "H", "H", "Zr", "Zr", "Zr", "Zr", "Zr", "Zr", "Zr", "Zr", "H", "H", "H", "H", "H", "H", "H", "H", "Zr", "Zr", "Zr", "Zr", "Zr", "Zr", "Zr", "Zr", "H", "H", "H", "H", "H", "H", "H", "H", "Zr", "Zr", "Zr", "Zr", "Zr", "Zr", "Zr", "Zr", "H", "H", "H", "H", "H", "H", "H", "H", "Zr", "Zr", "Zr", "Zr", "Zr", "Zr", "Zr", "Zr"], "cartesian_positions_angstrom": [[-4.141, 11.578, -16.853], [-7.446, 5.045, -16.875], [2.207, 8.316, -16.86], [-1.135, 1.849, -16.908], [0.028, 4.066, -16.733], [-0.01, 9.402, -16.658], [1.149, 6.18, -16.664], [-5.291, 4.03, -16.606], [-5.273, 9.358, -16.669], [-0.982, 7.244, -16.572], [-3.232, 2.985, -16.634], [-6.346, 7.279, -16.657], [-2.059, 10.476, -16.649], [-3.133, 8.35, -16.506], [-4.259, 6.177, -16.516], [0.539, 2.287, -15.852], [1.686, 9.887, -15.638], [2.919, 6.782, -15.713], [-0.484, 5.583, -15.404], [-6.986, 3.515, -15.589], [-0.473, 0.195, -15.536], [-1.505, 8.884, -15.312], [-3.76, 4.544, -15.255], [-4.753, 7.832, -15.248], [1.026, 7.765, -13.808], [-1.442, 3.102, -13.889], [1.678, 4.543, -13.857], [-2.553, 6.689, -13.639], [-6.307, 5.694, -13.79], [-3.801, 10.32, -13.709], [-4.827, 2.363, -13.678], [-2.193, 10.758, -11.509], [1.01, 6.642, -11.245], [-1.107, 2.278, -11.312], [-1.491, 6.497, -11.19], [-7.267, 6.413, -11.302], [2.167, 8.765, -10.069], [2.126, 4.39, -10.106], [-6.55, 4.259, -9.951], [-2.146, 8.684, -9.886], [-2.114, 4.302, -9.907], [-4.413, 8.697, -8.482], [0.065, 8.801, -8.412], [4.275, 8.59, -8.428], [-4.339, 4.335, -8.453], [0.067, 4.353, -8.38], [0.001, 10.904, -6.856], [-4.347, 6.523, -6.937], [-4.353, 10.808, -6.878], [0.006, 2.137, -6.909], [0.021, 6.566, -6.908], [2.168, 6.504, -5.366], [-2.168, 2.168, -5.366], [-2.168, 6.504, -5.366], [-2.168, 10.84, -5.366], [-6.504, 6.504, -5.366], [2.168, 8.672, -3.833], [-2.168, 4.336, -3.833], [-2.168, 8.672, -3.833], [-6.504, 4.336, -3.833], [-6.504, 8.672, -3.833], [-4.336, 8.672, -2.3], [0.0, 0.0, -2.3], [0.0, 4.336, -2.3], [0.0, 8.672, -2.3], [-4.336, 4.336, -2.3], [-4.336, 10.84, -0.766], [0.0, 2.168, -0.766], [0.0, 6.504, -0.766], [0.0, 10.84, -0.766], [-4.336, 6.504, -0.766], [-2.168, 6.504, 0.766], [-2.168, 10.84, 0.766], [-6.504, 6.504, 0.766], [2.168, 6.504, 0.766], [-2.168, 2.168, 0.766], [-2.168, 8.672, 2.3], [-6.504, 4.336, 2.3], [-6.504, 8.672, 2.3], [2.168, 8.672, 2.3], [-2.168, 4.336, 2.3], [0.0, 4.336, 3.833], [0.0, 8.672, 3.833], [-4.336, 4.336, 3.833], [-4.336, 8.672, 3.833], [0.0, 0.0, 3.833], [0.0, 6.504, 5.366], [0.0, 10.84, 5.366], [-4.336, 6.504, 5.366], [-4.336, 10.84, 5.366], [0.0, 2.168, 5.366], [-6.524, 6.494, 6.964], [2.191, 6.565, 7.014], [-2.16, 2.216, 6.968], [-2.159, 6.4, 6.793], [-2.192, 10.854, 6.811], [-2.102, 8.616, 8.195], [-6.826, 4.254, 8.407], [-1.903, 4.417, 8.489], [2.196, 4.373, 8.594], [2.381, 8.722, 8.651], [-4.369, 4.228, 9.31], [-0.081, 8.678, 9.876], [-4.137, 8.235, 9.84], [0.129, 0.214, 10.936], [-3.413, 10.444, 11.283], [2.112, 4.738, 11.341], [-0.646, 3.078, 11.313], [-4.178, 2.385, 11.347], [-5.649, 5.67, 11.385], [-2.042, 6.609, 11.332], [1.534, 7.715, 11.556], [-4.207, 7.909, 12.782], [-0.878, 8.801, 12.791], [-3.17, 4.544, 12.991], [0.021, 5.53, 13.09], [-2.056, 1.289, 13.213], [-6.328, 3.412, 13.256], [1.276, 2.396, 13.396], [3.281, 6.667, 13.311], [-2.551, 8.333, 14.115], [-3.682, 6.205, 14.154], [0.576, 9.374, 14.249], [-1.564, 5.014, 14.278], [-2.604, 2.957, 14.281], [-1.453, 10.36, 14.178], [-4.683, 4.02, 14.322], [-5.671, 7.31, 14.292], [-4.708, 9.33, 14.259], [-0.431, 1.827, 14.417], [-3.662, 11.532, 14.359], [-6.857, 5.044, 14.413], [0.623, 4.028, 14.39], [1.614, 6.085, 14.324], [2.781, 8.351, 14.389], [-2.013, 6.715, 15.407], [-1.013, 3.468, 15.606], [2.31, 4.524, 15.568], [-5.162, 5.649, 15.55], [-4.214, 2.34, 15.542], [1.037, 7.746, 15.477], [0.127, 0.167, 15.544], [-3.068, 9.872, 15.491], [-1.55, 5.133, 16.658], [-0.435, 1.808, 16.656], [-5.787, 7.237, 16.654], [-4.727, 3.981, 16.668], [0.628, 9.382, 16.642], [1.69, 6.163, 16.626], [-3.645, 11.51, 16.614], [-2.559, 8.269, 16.625], [0.086, 5.648, 17.807], [1.229, 2.355, 17.752], [-4.181, 7.765, 17.806], [-3.137, 4.549, 17.869], [-2.068, 1.262, 17.787], [3.367, 6.678, 17.717], [-6.373, 3.395, 17.778], [-0.973, 8.831, 17.81], [-1.502, 5.104, 18.988], [-0.408, 1.799, 18.91], [-5.838, 7.237, 18.934], [-4.786, 3.964, 18.967], [0.66, 9.379, 18.956], [1.758, 6.166, 18.914], [-3.698, 11.547, 18.907], [-2.586, 8.312, 18.985], [-2.045, 6.711, 20.194], [-0.92, 3.43, 20.063], [2.305, 4.549, 20.054], [-5.355, 5.607, 20.101], [-4.231, 2.322, 20.119], [1.244, 7.761, 20.101], [0.09, 0.161, 20.051], [-3.178, 9.952, 20.101], [-1.428, 5.041, 21.233], [-0.412, 1.788, 21.225], [-5.89, 7.26, 21.234], [-4.833, 3.959, 21.217], [0.694, 9.367, 21.258], [1.834, 6.158, 21.264], [-3.773, 11.551, 21.262], [-2.623, 8.365, 21.28], [0.216, 5.614, 22.351], [1.185, 2.357, 22.374], [-4.325, 7.902, 22.369], [-3.135, 4.477, 22.235], [-1.982, 1.164, 22.369], [3.379, 6.626, 22.529], [-6.459, 3.402, 22.329], [-0.944, 8.862, 22.37]]}}, {"contact_face": "(100)", "contact_strains_percent": [-0.5, -2.4], "area_angstrom2": 94.0, "formula": "H48Ga35Sb42Zr53", "electron_barrier_eV": 0.24, "hole_barrier_eV": 0.29, "interface_energy_J_per_m2": 0.09, "rough_electron_barriers_at_the_semiconductors_upper_and_lower_faces_from_the_field_in_its_middle_eV": [0.31, 0.18], "depth_of_the_deepest_atom_whose_bonding_differs_from_the_bulks_angstrom": 4.7, "k_mesh": [4, 4, 1], "largest_force_eV_per_angstrom": 0.184, "relaxation_settled": true, "thickest_mixed_layer_angstrom": 2.0, "contact_atoms": 101, "contact_atoms_over_3.6_angstrom_from_the_semiconductors": 52, "structure_from_the_learned_potential": {"lattice_angstrom": [[4.336, 8.672, 0.0], [-8.672, 4.336, 0.0], [2.466, -3.936, 37.376]], "species": ["Zr", "Zr", "Zr", "Zr", "Zr", "Zr", "H", "H", "H", "H", "H", "H", "H", "H", "H", "H", "H", "H", "Zr", "Zr", "Zr", "Zr", "Zr", "Zr", "Sb", "Sb", "Sb", "Sb", "Sb", "Sb", "Zr", "Ga", "Ga", "Ga", "Ga", "Ga", "Sb", "Sb", "Sb", "Sb", "Sb", "Ga", "Ga", "Ga", "Ga", "Ga", "Sb", "Sb", "Sb", "Sb", "Sb", "Ga", "Ga", "Ga", "Ga", "Ga", "Sb", "Sb", "Sb", "Sb", "Sb", "Ga", "Ga", "Ga", "Ga", "Ga", "Sb", "Sb", "Sb", "Sb", "Sb", "Ga", "Ga", "Ga", "Ga", "Ga", "Sb", "Sb", "Sb", "Sb", "Sb", "Ga", "Ga", "Ga", "Ga", "Ga", "Sb", "Sb", "Sb", "Sb", "Sb", "Ga", "Ga", "Ga", "Ga", "Ga", "Zr", "Sb", "Sb", "Sb", "Zr", "Zr", "Zr", "Sb", "Sb", "Sb", "Zr", "Zr", "H", "H", "H", "Zr", "H", "Zr", "Zr", "H", "H", "Zr", "H", "H", "H", "H", "H", "Zr", "Zr", "Zr", "Zr", "Zr", "Zr", "H", "Zr", "Zr", "Zr", "Zr", "Zr", "Zr", "H", "H", "H", "H", "H", "H", "H", "H", "H", "H", "H", "H", "Zr", "Zr", "Zr", "Zr", "Zr", "Zr", "Zr", "Zr", "Zr", "Zr", "Zr", "Zr", "H", "H", "H", "H", "H", "H", "H", "H", "H", "H", "H", "H", "Zr", "Zr", "Zr", "Zr", "Zr", "Zr"], "cartesian_positions_angstrom": [[-4.399, 10.095, -13.542], [-2.931, 2.166, -13.527], [-0.066, 7.952, -13.448], [-5.829, 7.221, -13.425], [-7.274, 4.328, -13.461], [-1.496, 5.058, -13.384], [-4.8, 12.117, -13.365], [1.797, 8.816, -13.359], [-6.252, 9.226, -13.281], [-3.347, 4.172, -13.343], [0.355, 5.938, -13.25], [-5.412, 5.2, -13.319], [-0.471, 9.97, -13.318], [-2.524, 10.97, -13.304], [-7.702, 6.339, -13.248], [-1.07, 3.03, -13.251], [-3.964, 8.093, -13.221], [-1.922, 7.071, -13.19], [2.857, 8.313, -11.622], [-1.478, 10.457, -11.581], [-4.371, 4.635, -11.573], [1.334, 5.295, -11.491], [-0.071, 2.464, -11.487], [-2.957, 7.615, -11.378], [-4.436, 10.191, -10.663], [-0.025, 7.875, -10.467], [-2.946, 2.121, -10.554], [-5.807, 7.087, -10.44], [-7.187, 4.272, -10.458], [-1.626, 5.037, -10.359], [2.156, 6.676, -8.65], [0.653, 4.262, -8.792], [-4.341, 4.47, -8.764], [3.524, 9.044, -8.704], [-3.678, 8.328, -8.589], [0.764, 8.843, -7.925], [-0.017, 11.077, -6.908], [-4.331, 6.408, -6.852], [-4.251, 10.736, -6.998], [0.001, 2.284, -7.028], [-0.039, 6.374, -6.841], [2.168, 6.504, -5.366], [-2.168, 2.168, -5.366], [-2.168, 6.504, -5.366], [-2.168, 10.84, -5.366], [-6.504, 6.504, -5.366], [2.168, 8.672, -3.833], [-2.168, 4.336, -3.833], [-2.168, 8.672, -3.833], [-6.504, 4.336, -3.833], [-6.504, 8.672, -3.833], [-4.336, 8.672, -2.3], [0.0, 0.0, -2.3], [0.0, 4.336, -2.3], [0.0, 8.672, -2.3], [-4.336, 4.336, -2.3], [-4.336, 10.84, -0.766], [0.0, 2.168, -0.766], [0.0, 6.504, -0.766], [0.0, 10.84, -0.766], [-4.336, 6.504, -0.766], [-2.168, 6.504, 0.766], [-2.168, 10.84, 0.766], [-6.504, 6.504, 0.766], [2.168, 6.504, 0.766], [-2.168, 2.168, 0.766], [-2.168, 8.672, 2.3], [-6.504, 4.336, 2.3], [-6.504, 8.672, 2.3], [2.168, 8.672, 2.3], [-2.168, 4.336, 2.3], [0.0, 4.336, 3.833], [0.0, 8.672, 3.833], [-4.336, 4.336, 3.833], [-4.336, 8.672, 3.833], [0.0, 0.0, 3.833], [0.0, 6.504, 5.366], [0.0, 10.84, 5.366], [-4.336, 6.504, 5.366], [-4.336, 10.84, 5.366], [0.0, 2.168, 5.366], [-6.554, 6.368, 6.963], [2.174, 6.639, 6.943], [-2.17, 1.984, 6.931], [-2.124, 6.648, 6.823], [-2.191, 10.865, 6.892], [-2.094, 4.354, 8.063], [-6.429, 8.71, 8.294], [-2.12, 8.733, 8.472], [-6.693, 4.184, 8.612], [2.177, 8.643, 8.822], [-4.28, 4.804, 9.465], [-4.126, 7.499, 9.798], [-0.037, 4.434, 9.783], [-0.224, 8.731, 10.436], [-4.163, 11.981, 10.698], [-5.877, 9.297, 11.074], [-1.634, 6.403, 11.182], [-7.205, 6.614, 11.338], [-3.02, 3.139, 11.241], [2.268, 9.177, 11.87], [-4.485, 5.82, 12.128], [-0.473, 4.011, 12.511], [-3.496, 8.649, 12.771], [-6.126, 3.182, 12.742], [1.145, 6.581, 12.866], [-0.512, 9.155, 13.517], [-4.68, 11.26, 13.638], [3.453, 8.94, 13.723], [1.353, 9.943, 13.826], [-5.744, 6.333, 14.006], [-7.672, 5.471, 13.972], [-3.67, 5.39, 14.032], [-6.206, 8.353, 14.037], [-1.847, 6.384, 14.101], [0.563, 3.166, 14.129], [-1.585, 4.308, 14.19], [-3.384, 3.3, 14.147], [-1.439, 9.604, 15.411], [2.929, 7.446, 15.47], [-3.769, 10.784, 15.487], [-6.641, 4.975, 15.677], [1.396, 4.607, 15.711], [-3.341, 8.756, 15.702], [1.049, 6.647, 15.72], [-4.755, 5.88, 15.794], [-0.484, 3.628, 15.809], [-1.879, 11.626, 15.693], [2.435, 9.491, 15.578], [-0.813, 5.716, 15.746], [-0.454, 9.102, 17.251], [-4.806, 11.264, 17.328], [-1.921, 6.206, 17.437], [-6.239, 8.35, 17.426], [-3.356, 3.306, 17.382], [-7.702, 5.466, 17.407], [-4.431, 9.257, 17.373], [-0.077, 7.116, 17.37], [-5.869, 6.368, 17.451], [-1.544, 4.193, 17.466], [-2.969, 12.14, 17.38], [1.373, 9.991, 17.275], [-2.283, 8.195, 17.366], [2.051, 6.032, 17.391], [-3.727, 5.308, 17.454], [0.601, 3.106, 17.462], [-0.842, 11.099, 17.369], [3.487, 8.935, 17.301], [-3.358, 8.722, 19.026], [0.982, 6.576, 19.042], [-4.803, 5.834, 19.103], [-0.469, 3.646, 19.112], [-1.915, 11.602, 19.059], [2.417, 9.447, 18.977], [-0.473, 9.077, 20.66], [-4.808, 11.247, 20.648], [-1.917, 6.179, 20.695], [-6.262, 8.358, 20.707], [-3.363, 3.295, 20.716], [-7.708, 5.456, 20.717], [-4.44, 9.251, 20.665], [-0.1, 7.085, 20.681], [-5.892, 6.362, 20.739], [-1.537, 4.182, 20.761], [-2.982, 12.136, 20.71], [1.35, 9.973, 20.653], [-2.29, 8.176, 20.669], [2.044, 6.019, 20.681], [-3.74, 5.288, 20.749], [0.595, 3.115, 20.756], [-0.85, 11.072, 20.711], [3.477, 8.906, 20.651], [-3.366, 8.714, 22.306], [0.973, 6.552, 22.331], [-4.828, 5.821, 22.39], [-0.463, 3.639, 22.423], [-1.912, 11.6, 22.383], [2.415, 9.44, 22.312]]}, "structure_relaxed_in_r2scan": {"lattice_angstrom": [[4.336, 8.672, 0.0], [-8.672, 4.336, 0.0], [2.433, -3.937, 37.376]], "species": ["Zr", "Zr", "Zr", "Zr", "Zr", "Zr", "H", "H", "H", "H", "H", "H", "H", "H", "H", "H", "H", "H", "Zr", "Zr", "Zr", "Zr", "Zr", "Zr", "Sb", "Sb", "Sb", "Sb", "Sb", "Sb", "Zr", "Ga", "Ga", "Ga", "Ga", "Ga", "Sb", "Sb", "Sb", "Sb", "Sb", "Ga", "Ga", "Ga", "Ga", "Ga", "Sb", "Sb", "Sb", "Sb", "Sb", "Ga", "Ga", "Ga", "Ga", "Ga", "Sb", "Sb", "Sb", "Sb", "Sb", "Ga", "Ga", "Ga", "Ga", "Ga", "Sb", "Sb", "Sb", "Sb", "Sb", "Ga", "Ga", "Ga", "Ga", "Ga", "Sb", "Sb", "Sb", "Sb", "Sb", "Ga", "Ga", "Ga", "Ga", "Ga", "Sb", "Sb", "Sb", "Sb", "Sb", "Ga", "Ga", "Ga", "Ga", "Ga", "Zr", "Sb", "Sb", "Sb", "Zr", "Zr", "Zr", "Sb", "Sb", "Sb", "Zr", "Zr", "H", "H", "H", "Zr", "H", "Zr", "Zr", "H", "H", "Zr", "H", "H", "H", "H", "H", "Zr", "Zr", "Zr", "Zr", "Zr", "Zr", "H", "Zr", "Zr", "Zr", "Zr", "Zr", "Zr", "H", "H", "H", "H", "H", "H", "H", "H", "H", "H", "H", "H", "Zr", "Zr", "Zr", "Zr", "Zr", "Zr", "Zr", "Zr", "Zr", "Zr", "Zr", "Zr", "H", "H", "H", "H", "H", "H", "H", "H", "H", "H", "H", "H", "Zr", "Zr", "Zr", "Zr", "Zr", "Zr"], "cartesian_positions_angstrom": [[-4.404, 10.131, -13.518], [-2.902, 2.181, -13.603], [0.0, 7.939, -13.443], [-5.784, 7.252, -13.45], [-7.249, 4.364, -13.507], [-1.456, 5.082, -13.421], [-4.762, 12.147, -13.305], [1.839, 8.85, -13.304], [-6.234, 9.235, -13.219], [-3.304, 4.187, -13.347], [0.38, 5.939, -13.208], [-5.392, 5.238, -13.329], [-0.408, 9.965, -13.364], [-2.529, 11.016, -13.364], [-7.652, 6.36, -13.289], [-1.057, 3.049, -13.306], [-3.941, 8.146, -13.196], [-1.849, 7.089, -13.168], [2.88, 8.3, -11.548], [-1.455, 10.53, -11.706], [-4.33, 4.708, -11.593], [1.293, 5.267, -11.436], [-0.065, 2.477, -11.581], [-2.888, 7.728, -11.39], [-4.413, 10.198, -10.641], [0.029, 7.97, -10.481], [-2.955, 2.139, -10.655], [-5.771, 7.128, -10.47], [-7.161, 4.292, -10.502], [-1.622, 5.089, -10.443], [2.14, 6.658, -8.674], [0.528, 4.2, -8.856], [-4.37, 4.42, -8.762], [3.589, 8.957, -8.655], [-3.464, 8.287, -8.547], [0.718, 8.714, -7.807], [-0.031, 11.009, -6.92], [-4.331, 6.386, -6.878], [-4.266, 10.685, -6.99], [0.002, 2.249, -7.03], [-0.029, 6.203, -6.807], [2.168, 6.504, -5.366], [-2.168, 2.168, -5.366], [-2.168, 6.504, -5.366], [-2.168, 10.84, -5.366], [-6.504, 6.504, -5.366], [2.168, 8.672, -3.833], [-2.168, 4.336, -3.833], [-2.168, 8.672, -3.833], [-6.504, 4.336, -3.833], [-6.504, 8.672, -3.833], [-4.336, 8.672, -2.3], [0.0, 0.0, -2.3], [0.0, 4.336, -2.3], [0.0, 8.672, -2.3], [-4.336, 4.336, -2.3], [-4.336, 10.84, -0.766], [0.0, 2.168, -0.766], [0.0, 6.504, -0.766], [0.0, 10.84, -0.766], [-4.336, 6.504, -0.766], [-2.168, 6.504, 0.766], [-2.168, 10.84, 0.766], [-6.504, 6.504, 0.766], [2.168, 6.504, 0.766], [-2.168, 2.168, 0.766], [-2.168, 8.672, 2.3], [-6.504, 4.336, 2.3], [-6.504, 8.672, 2.3], [2.168, 8.672, 2.3], [-2.168, 4.336, 2.3], [0.0, 4.336, 3.833], [0.0, 8.672, 3.833], [-4.336, 4.336, 3.833], [-4.336, 8.672, 3.833], [0.0, 0.0, 3.833], [0.0, 6.504, 5.366], [0.0, 10.84, 5.366], [-4.336, 6.504, 5.366], [-4.336, 10.84, 5.366], [0.0, 2.168, 5.366], [-6.546, 6.371, 6.944], [2.172, 6.608, 6.981], [-2.171, 2.0, 6.927], [-2.124, 6.623, 6.813], [-2.188, 10.743, 6.866], [-2.127, 4.358, 8.093], [-6.461, 8.656, 8.356], [-2.117, 8.654, 8.514], [-6.641, 4.119, 8.49], [2.139, 8.677, 8.793], [-4.306, 4.844, 9.51], [-4.149, 7.504, 9.83], [-0.176, 4.454, 9.869], [-0.227, 8.886, 10.502], [-4.179, 12.328, 10.477], [-6.214, 8.84, 11.216], [-1.736, 6.498, 11.376], [-7.659, 6.242, 11.258], [-2.984, 3.302, 11.339], [2.39, 9.33, 11.896], [-4.725, 5.904, 12.154], [-0.428, 4.039, 12.6], [-3.617, 8.662, 12.808], [-6.119, 3.268, 12.807], [1.218, 6.647, 12.852], [-0.568, 9.176, 13.49], [-4.634, 11.277, 13.673], [3.51, 8.973, 13.689], [1.351, 9.961, 13.759], [-5.78, 6.441, 14.035], [-7.666, 5.574, 14.104], [-3.687, 5.435, 13.983], [-6.181, 8.478, 14.215], [-1.845, 6.474, 14.266], [0.615, 3.25, 14.181], [-1.58, 4.381, 14.222], [-3.381, 3.334, 14.214], [-1.511, 9.684, 15.379], [2.932, 7.499, 15.421], [-3.723, 10.822, 15.47], [-6.584, 5.016, 15.721], [1.35, 4.676, 15.812], [-3.361, 8.798, 15.719], [1.059, 6.715, 15.711], [-4.708, 5.933, 15.788], [-0.491, 3.668, 15.839], [-1.875, 11.686, 15.704], [2.468, 9.556, 15.516], [-0.771, 5.755, 15.815], [-0.45, 9.116, 17.165], [-4.788, 11.31, 17.299], [-1.904, 6.261, 17.501], [-6.225, 8.412, 17.492], [-3.349, 3.338, 17.407], [-7.694, 5.524, 17.46], [-4.415, 9.313, 17.391], [-0.069, 7.143, 17.378], [-5.841, 6.41, 17.442], [-1.532, 4.244, 17.494], [-2.965, 12.202, 17.359], [1.392, 10.012, 17.234], [-2.269, 8.248, 17.373], [2.069, 6.086, 17.383], [-3.72, 5.343, 17.464], [0.608, 3.179, 17.488], [-0.83, 11.104, 17.34], [3.493, 8.98, 17.248], [-3.35, 8.751, 19.036], [0.992, 6.615, 19.03], [-4.792, 5.871, 19.112], [-0.474, 3.674, 19.155], [-1.903, 11.624, 19.01], [2.414, 9.458, 18.926], [-0.46, 9.099, 20.592], [-4.797, 11.279, 20.599], [-1.92, 6.2, 20.734], [-6.242, 8.38, 20.734], [-3.349, 3.319, 20.732], [-7.699, 5.484, 20.723], [-4.417, 9.278, 20.68], [-0.099, 7.104, 20.668], [-5.868, 6.378, 20.756], [-1.52, 4.203, 20.801], [-2.963, 12.161, 20.66], [1.372, 9.991, 20.622], [-2.288, 8.204, 20.681], [2.052, 6.042, 20.664], [-3.752, 5.314, 20.761], [0.599, 3.147, 20.79], [-0.838, 11.096, 20.661], [3.469, 8.943, 20.622], [-3.347, 8.75, 22.344], [0.971, 6.562, 22.308], [-4.826, 5.83, 22.43], [-0.449, 3.664, 22.475], [-1.905, 11.611, 22.328], [2.408, 9.455, 22.302]]}}], "notes_on_the_results": {"notes": ["in cells 1, 2 and 3 the two interfaces together are rich in the semiconductor's anions, as the search could choose among a face's endings and add atoms; a real contact with fewer to draw on could have another barrier", "at electron barriers under 0.20 eV the Fermi level is inside r²SCAN's own conduction band, whose electrons may hold the barrier up", "at hole barriers under −0.07 eV the Fermi level is inside r²SCAN's own valence band, whose holes may hold the barrier up", "in 1 of its 3 cells the two crystals have mixed, so the interface isn't abrupt: the barrier there is that of the mixed layer found, and not of the contact's own crystal and face, and the interface energy includes the heat of that reaction, as far as this thin cell and short search let it go", "the search could add or remove atoms at the chemical potentials given, as if from a reservoir, and the interface energy includes what that gained; had the two crystals been their only source, with pure elements left over, the same cells would give 0.30 J/m², or less if those elements reacted in turn", "the calculated gap is 0.2 to 0.4 eV narrower than the measured one"]}, "run_times": ["structure search with the learned potential PET-MAD, 5 runs (66 to 191 atoms): 350 to 1,037 s each on 16 vCPUs (AMD EPYC, Intel Xeon).", "r²SCAN relaxation in our DFT code, 3 runs (178 to 191 atoms): 372 to 440 s each on 16 vCPUs (AMD EPYC, Intel Xeon).", "r²SCAN single point in our DFT code (184 atoms): 377 s on 60 vCPUs (AMD EPYC).", "r²SCAN single point in our DFT code, 2 runs (178 to 191 atoms): 142 to 192 s each on 60 vCPUs (AMD EPYC, Intel Xeon)."]}